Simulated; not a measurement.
{"formula": "Rb2Li2PuTe4", "space_group": "C2/m", "property": "relaxed structure and formation energy", "method": {"name": "r²SCAN+rVV10", "program": "dft", "known_error": "On compounds of Pa to Cm in our tests, with or without rVV10, it missed over 50 measured formation enthalpies by 0.07 to 0.08 eV per atom and 147 volumes by 2.2% on average."}, "notes": ["A learned potential took the relaxation's first steps, and DFT finished it. No distortion of lower symmetry was looked for, except any that an order of spins or orbitals brings, so the crystal may be unstable against one.", "The values with spin–orbit coupling rest on a further run, with no atom moved and the spins started along c. All the others leave it out. With Pa to Cm we haven't tested the coupling's effect on the formation energy against measurement, and it can differ much between functionals and between programs.", "The hull is built from a list of measured and predicted phases of these elements, in the same method. Most of those were relaxed by a learned potential and then loosely by DFT, which in a few left the potential's cell as it was.", "In our tests the cohesive energies of Th to Cm missed by up to 1 eV per atom.", "The density takes Pu's mass number as 244.", "A label such as Te1 counts that element's sites, in the structure's order.", "The formation energy is relative to bcc Rb, bcc Li, distorted δ-Pu (not its usual form, antiferromagnetic in r²SCAN+rVV10, unlike the real metal) and trigonal Te.", "Our list of phases has no other structure of this formula, so none was compared.", "A partly filled 5f shell has several states in r²SCAN, and a calculation can end in one that is up to 0.1 eV per atom above the lowest, with another gap and another ranking of the magnetic orders.", "The moments on plutonium are the spins alone, without the orbital moment, which opposes the spin and is usually as large or larger. The real moments on plutonium, and their order, may be quite different, or they may vanish. With five 5f electrons plutonium's real moment is about 1 μB at most, and with six it is zero, so a larger spin here doesn't mean a larger real moment.", "Plutonium has no stable isotope, so this crystal is radioactive.", "Its gap is called direct or indirect in the zone of the magnetic cell, which is twice as large as the crystal's primitive cell and folds its bands.", "Its two gaps alone don't show whether spin–orbit coupling has inverted the bands.", "With spin–orbit coupling a gap in r²SCAN+rVV10 is usually too narrow, unless the bands are inverted, so it needn't be nearer the real one than the gap without.", "r²SCAN+rVV10 can choose the wrong magnetic order, or give one to a crystal that really has none."], "caution": "Some of these results are doubtful; see the notes after them.", "values": {"formation_energy_eV_per_atom": -1.258, "energy_above_hull_meV_per_atom": 12, "cohesive_energy_eV_per_atom": 3.33, "band_gap_eV": 0.45, "gap_is_direct": false, "least_direct_gap_eV": 0.52, "density_g_per_cm3": 5.22, "volume_Å3_per_atom": 33.21, "magnetic_order": "antiferromagnetic", "kind_of_order_is_decided_in_this_method": true, "net_moment_μB_per_formula_unit": 0.0, "formation_energy_with_spin_orbit_eV_per_atom": -1.26, "band_gap_with_spin_orbit_eV": 0.29, "dimensions_of_bonding": 3, "is_polar": false, "nearest_neighbours_Å": {"Li–Te": 2.76, "Pu–Te": 3.06, "Rb–Te": 3.69}, "neighbours": {"Rb": "7 Te at 3.69 to 3.80 Å", "Li": "4 Te (3 at 2.76 and 1 at 2.82 Å) [LiTe₄ tetrahedron, angles 105 to 113°]", "Pu": "6 Te (2 at 3.06 and 4 at 3.09 Å) [PuTe₆ octahedron, angles 85 to 95°]", "Te1": "3 Li (2 at 2.76 and 1 at 2.82 Å), 1 Pu at 3.06 Å and 3 Rb (2 at 3.69 and 1 at 3.70 Å)", "Te2": "1 Li at 2.76 Å, 2 Pu at 3.09 Å and 4 Rb (2 at 3.78 and 2 at 3.80 Å)"}, "shortest_distances_of_other_pairs_Å": {"Li–Li": 3.18, "Li–Pu": 3.8, "Rb–Li": 3.95}, "lowest_mixture_of_other_formulas": [{"formula": "RbPuTe2", "space_group": "R-3m", "share_of_atoms": 0.444, "formation_energy_eV_per_atom": -1.453, "structure_is_by_analogy": true}, {"formula": "Li2Te", "space_group": "Fm-3m", "share_of_atoms": 0.25, "formation_energy_eV_per_atom": -1.178, "structure_is_from": "the Materials Project"}, {"formula": "RbLiTe", "space_group": "P4/nmm", "share_of_atoms": 0.167, "formation_energy_eV_per_atom": -1.252, "structure_is_by_analogy": true}, {"formula": "Rb2Te3", "space_group": "Pnma", "share_of_atoms": 0.139, "formation_energy_eV_per_atom": -0.872, "structure_is_from": "the Materials Project"}], "energy_above_that_mixture_meV_per_atom": 12}, "structure": {"cell": {"a": 16.521, "b": 4.577, "c": 8.399, "beta": 109.71}, "sites": [["Rb", "4i", 0.1362, 0, 0.5652], ["Li", "4i", 0.3189, 0, 0.0134], ["Pu", "2a", 0, 0, 0], ["Te", "4i", 0.1952, 0, 0.1771], ["Te", "4i", 0.4854, 0, 0.2367]], "relaxed_in": "r²SCAN+rVV10", "before_relaxation": {"source": "a calculated one from the Alexandria database", "space_group": "C2/m", "cell": {"a": 16.647, "b": 4.632, "c": 8.526, "beta": 109.26}, "sites": [["Rb", "4i", 0.1373, 0, 0.5663], ["Li", "4i", 0.3192, 0, 0.0108], ["Pu", "2a", 0, 0, 0], ["Te", "4i", 0.1946, 0, 0.1737], ["Te", "4i", 0.4857, 0, 0.2307]]}}, "notes_on_the_results": {"notes": ["Through its 4 Te, Li shares edges with 2 Li and 2 Pu, and corners with 2 Li (Li–Te–Li 112°) and 1 Pu. Through its 6 Te, Pu shares edges with 4 Li and 2 Pu, and corners with 2 Li. That count leaves out Rb.", "In r²SCAN+rVV10, a gap as narrow as this crystal's is often half the real one, or less.", "A run with spin–orbit coupling can settle in several states, so it was started both afresh and from the saved density of a run without the coupling. The start from the density gives the values with the coupling, since it ended 40 meV per Pu atom below the fresh start, which had a gap of 0.33 eV. These starts can't rule out a still lower state. Each run that read the density was on the DFT code, and its time includes a repeat of the run that saved it."]}, "run_times": {"relaxation_and_ground_state": ["The learned potential PET-OMat, first guess at the structure, which DFT may not use (9 atoms): 8 s on 4 vCPUs (AMD EPYC).", "r²SCAN+rVV10 single point (9 atoms, 36 k-points, spin-polarised): 2.1 min on 4 vCPUs (Intel Xeon).", "r²SCAN+rVV10 single point, 11 runs (spin-polarised): from 14 s (9 atoms, 80 k-points, light settings) to 5.2 min (18 atoms, 64 k-points) on 16 vCPUs, summing to 13 min.", "r²SCAN+rVV10 relaxation, 2 runs (spin-polarised): 5.2 min (9 atoms, 80 k-points, 6 steps) and 5.4 min (18 atoms, 36 k-points, 5 steps) on 16 vCPUs (Intel Xeon).", "r²SCAN+rVV10 single point with band energies, 4 runs (18 atoms, spin-polarised): from 96 s (64 k-points, bands at 30 k-points) to 5.4 min (64 k-points, bands at 154 k-points) on 16 vCPUs, summing to 13 min.", "r²SCAN+rVV10+SOC single point with band energies, 4 runs (18 atoms, 3×3×3 k-mesh): from 6.7 min (bands at 13 k-points) to 83 min (with a search for the band edges over many further k-points) on 16 vCPUs, summing to 3.0 h.", "Together these used 57 vCPU-hours."]}}